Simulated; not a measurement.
{"formula": "LuPtSb", "space_group": "F-43m", "property": "Bader charges", "method": {"name": "r²SCAN, with Bader's analysis of the density", "program": "our DFT code", "known_error": "In our tests on over 100 crystals, our DFT code's and VASP's mean charges of an element differed by 0.01 e in the median, and by about 0.3 e at most, in perchlorates, where our DFT code's match a calculation with all the electrons."}, "notes": ["A Bader charge is not an oxidation state: in a salt it's usually smaller, and in an alloy it also counts how the atoms share the space.", "Our own script averages the atoms' charges, and gives any maximum of the density on a bond between two like atoms of a non-metal or metalloid to those atoms.", "The values leave out spin–orbit coupling.", "The remaining notes are on the crystal's structure and ground state.", "With spin–orbit coupling a gap in r²SCAN is usually too narrow, so it needn't be nearer the real one than the gap without."], "caution": "The crystal's structure or ground state is in some doubt; see the notes after the results.", "values": {"mean_charges_e": {"Lu": 1.73, "Pt": -1.54, "Sb": -0.19}, "mean_basin_volumes_Å3": {"Lu": 14.9, "Pt": 26.1, "Sb": 27.4}}, "structure": {"cell": {"a": 6.494}, "sites": [["Lu", "4a", 0, 0, 0], ["Pt", "4c", 0.25, 0.25, 0.25], ["Sb", "4b", 0.5, 0.5, 0.5]], "relaxed_in": "r²SCAN", "starting_structure": "a calculated one from the Materials Project"}, "ground_state": {"method": "r²SCAN", "program": "our DFT code", "energy_above_hull_meV_per_atom": 0, "magnetic_order": "none"}, "notes_on_the_results": {"notes": ["The remaining notes are on the crystal's structure and ground state.", "Without spin–orbit coupling, a narrow gap in r²SCAN of a compound of Sb, Te, Hg or Tl can be too wide as well as too narrow."]}, "run_times": {"this_property": ["Our DFT code, r²SCAN single point with Bader charges (3 atoms, 8×8×8 k-mesh): 6 s on 4 vCPUs (AMD EPYC)."]}}